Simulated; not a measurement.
{"formula": "Ge2Se3", "space_group": "R-3m", "property": "band gap", "method": {"name": "HSE06, without phonons or spin–orbit coupling", "program": "dft", "known_error": "In our tests HSE06 closed several narrow gaps, of up to 0.3 eV, and an optical one of 0.75 eV. A zero can also be false where the real crystal has a lower symmetry."}, "notes": ["The calculation keeps the crystal's symmetry, so it could miss a gap that needs orbitals or charges to order, or atoms to pair."], "structure": {"cell": {"a": 3.715, "c": 27.766}, "sites": [["Ge", "6c", 0, 0, 0.3951], ["Se", "3a", 0, 0, 0], ["Se", "6c", 0, 0, 0.2208]], "relaxed_in": "r²SCAN+rVV10", "starting_structure": "a calculated one from the Alexandria database"}, "values": {"band_gap_eV": 0.0}, "measured": ["Measured on Ge2Se3 (amorphous): optical gap 1.8 eV."], "ground_state": {"method": "r²SCAN+rVV10", "program": "dft", "energy_above_hull_meV_per_atom": 75, "band_gap_eV": 0.0, "magnetic_order": "none"}, "run_times": {"this_property": ["HSE06 single point with band energies (5 atoms, 147 k-points, bands at 7 k-points): 66 s on 16 vCPUs (Intel Xeon)."]}}